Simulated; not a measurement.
{"formula": "AgBi5Se8", "space_group": "F-43m", "property": "lattice thermal conductivity", "of": {"temperature_K": 300}, "method": {"name": "the phonons' Boltzmann equation with three-phonon, four-phonon and isotope scattering, and wave-like tunnelling between branches, on forces from r²SCAN+rVV10", "program": "The DFT code, phono3py 4.13 and FourPhonon 1.3, with our own scripts for the force constants", "known_error": "In our test of r²SCAN near 300 K on 7 crystals with such strongly damped phonons, it was typically a factor of 1.4 from the measured value, and mostly too low."}, "notes": ["The crystal is taken as perfectly ordered, and any mixing of its elements on one kind of site, as in a solid solution, would usually lower the conductivity, and greatly if their masses differ widely.", "The conductivity is a mean over directions, for the perfect lattice as it is at 0 K, whether or not that survives to this temperature.", "The force constants were fitted to the forces in 56 randomly displaced supercells, with Born charges found by perturbation theory with r²SCAN.", "The strongest bonds set the cubic forces' share, which says little of a loosely held atom.", "The carriers' medians are weighted by the heat that each mode carries, and that of the free path needn't be the product of the other two. These medians follow whichever modes still carry the heat, so more scattering can raise them.", "Branches are counted from the lowest at each wavevector.", "The phonons' mesh has 729 wavevectors, and a listed mode's share of the heat is that of all its equivalent wavevectors together. The modes nearest Γ also stand for the longer waves that the mesh misses, so their shares, and those of the lowest frequencies, depend on the mesh.", "Tunnelling between branches is in the conductivity, and is left out of the shares of the heat and of the medians.", "An element's sites are numbered in the order in which the structure lists them.", "Wavevectors q are in the reciprocal axes of the conventional cell.", "The vibrations are calculated without spin–orbit coupling, which can shift them with such heavy atoms.", "The remaining notes are on the crystal's structure and ground state.", "r²SCAN+rVV10 puts Cu's and Ag's filled d levels too high, so such a compound's gap is typically 0.6 to 1.1 eV too narrow, and can close.", "With spin–orbit coupling a gap in r²SCAN+rVV10 is usually too narrow, so it needn't be nearer the real one than the gap without."], "caution": "Some of these results are doubtful; see the notes after them.", "values": {"conductivity_W_per_m_K": 0.5, "isotopically_pure_conductivity_W_per_m_K": 0.5, "conductivity_in_100_nm_grains_W_per_m_K": 0.44, "frequency_below_which_heat_is_carried_in_100_nm_grains_cm-1": {"50%": 21, "90%": 81}, "percent_of_heat_by_the_lowest_three_branches_in_100_nm_grains": 59, "lattice_thermal_diffusivity_mm2_per_s": 0.39, "isochoric_heat_capacity_MJ_per_m3_K": 1.3, "heat_carriers": {"median_free_path_nm": 8.4, "median_speed_km_per_s": 0.99, "median_lifetime_ps": 8.4, "percent_of_heat_capacity_that_carries_half_the_heat": 0.99}, "frequency_below_which_heat_is_carried_cm-1": {"50%": 18, "90%": 72}, "percent_of_heat_by_frequency_cm-1": {"0 to 10": 15, "10 to 20": 43, "20 to 30": 11, "30 to 40": 7, "40 to 50": 5, "50 to 60": 5, "60 to 70": 4, "70 to 80": 2, "80 to 90": 2, "90 to 100": 1, "over 100": 5}, "percent_of_heat_by_branch": {"1": 13, "2": 27, "3": 27, "4": 1, "5": 2, "6": 6, "7 to 42": 25}, "modes_that_carry_the_most_heat": [{"branch": 3, "at": "q = (1/9, 1/9, 1/9)", "equivalent_wavevectors": 8, "frequency_cm-1": 16, "speed_km_per_s": 3.0, "lifetime_ps": 27, "percent_of_heat": 14.5}, {"branch": 3, "at": "q = (2/9, 0, 0)", "equivalent_wavevectors": 6, "frequency_cm-1": 18, "speed_km_per_s": 2.9, "lifetime_ps": 25, "percent_of_heat": 8.9}, {"branch": 1, "at": "q = (1/9, 1/9, 1/9)", "equivalent_wavevectors": 8, "frequency_cm-1": 5, "speed_km_per_s": 0.91, "lifetime_ps": 59, "percent_of_heat": 3.0}, {"branch": 2, "at": "q = (1/9, 1/9, 1/9)", "equivalent_wavevectors": 8, "frequency_cm-1": 5, "speed_km_per_s": 0.91, "lifetime_ps": 59, "percent_of_heat": 3.0}, {"branch": 3, "at": "q = (2/9, 2/9, 0)", "equivalent_wavevectors": 12, "frequency_cm-1": 25, "speed_km_per_s": 2.0, "lifetime_ps": 8.4, "percent_of_heat": 2.5}, {"branch": 2, "at": "q = (1/3, 1/9, 1/9)", "equivalent_wavevectors": 24, "frequency_cm-1": 10, "speed_km_per_s": 1.0, "lifetime_ps": 17, "percent_of_heat": 2.2}, {"branch": 6, "at": "q = (1/3, 1/9, 1/9)", "equivalent_wavevectors": 24, "frequency_cm-1": 30, "speed_km_per_s": 2.4, "lifetime_ps": 2.5, "percent_of_heat": 2.0}, {"branch": 1, "at": "q = (2/9, 0, 0)", "equivalent_wavevectors": 6, "frequency_cm-1": 6, "speed_km_per_s": 0.95, "lifetime_ps": 45, "percent_of_heat": 1.8}], "heat_capacity_weighted_anharmonic_linewidth_percent_of_frequency": 6.7, "cubic_forces_at_classical_thermal_displacements_percent_of_harmonic": 24, "four_phonon_percent_of_heat_carrying_phonons_scattering": 10, "tunnelling_percent_of_conductivity": 39}, "structure": {"cell": {"a": 12.026}, "sites": [["Ag", "4a", 0, 0, 0], ["Bi", "4c", 0.25, 0.25, 0.25], ["Bi", "16e", 0.6299, 0.6299, 0.6299], ["Se", "16e", 0.3832, 0.3832, 0.3832], ["Se", "16e", 0.8711, 0.8711, 0.8711]], "relaxed_in": "r²SCAN+rVV10", "starting_structure": "a calculated one from the Alexandria database"}, "ground_state": {"method": "r²SCAN+rVV10", "program": "dft", "energy_above_hull_meV_per_atom": 69, "magnetic_order": "none"}, "notes_on_the_results": {"notes": ["The conductivity would be 7% higher without four-phonon scattering, and 1% lower in the relaxation-time approximation.", "Our own correction for the longest sound waves, which phono3py's mesh samples poorly, gives 9% of the conductivity.", "The grains' walls are taken to scatter every phonon. The conductivity in grains includes 0.19 W/(m K) of tunnelling, which was calculated again with the walls' scattering added to the modes' widths.", "Tunnelling isn't calculated again for the mean values without four-phonon scattering and with one isotope of each element, but is held at 0.19 W/(m K).", "By the fitted force constants, the lowest optical mode at Γ is 26 cm⁻¹, with 76% of its kinetic energy on Bi (76% on Bi2) and 24% on Se (14% on Se2 and 11% on Se1); and the lowest mode of the waves that double the cell, at X, is 13 cm⁻¹, moving the atoms mostly across the wavevector, with 55% of its kinetic energy on Bi (49% on Bi2) and 45% on Se (26% on Se1 and 18% on Se2). Under 40 cm⁻¹ the fit can be off by tens of cm⁻¹, and can hide a weak instability. A mode can be low because its atoms are heavy, so these shares needn't show which atom is held most loosely.", "At 300 K its phonons are strongly damped. Heat then also shifts their frequencies, which is left out, and can change the value by a third or more.", "A separate calculation of its harmonic spectrum, by frozen waves, found no imaginary mode at its own wavevectors."]}, "run_times": {"this_property": ["Drawing of randomly displaced supercells: 1 s on 4 vCPUs (AMD EPYC).", "r²SCAN+rVV10 single point, 60 runs: from 10 s (42 atoms, 4 k-points) to 56 s (70 atoms, 9 k-points) on 16 vCPUs (AMD EPYC), summing to 24 min.", "r²SCAN DFPT permittivity and Born charges with their ground state (14 atoms, 4×4×4 k-mesh, further k-points of its own for the field's response): 20 s on 16 vCPUs (AMD EPYC).", "phono3py and FourPhonon, phonon Boltzmann transport with three-phonon scattering and randomly sampled four-phonon processes, after a fit of force constants to given forces (14 atoms, 729 three-phonon q-points): 2.5 min on 16 vCPUs (AMD EPYC).", "Together these used 7.2 vCPU-hours."]}}